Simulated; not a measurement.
{"formula": "Cu3MgMn4O12", "space_group": "Im-3", "property": "band gap and magnetic moments under pressure", "method": {"name": "r²SCAN+U (U = 1.7 eV on Mn), from cells of slightly less and more volume with the shape and atoms relaxed, at 0 K", "program": "dft", "known_error": "In our tests of r²SCAN on nine mostly stiff crystals without moments, the gap's dE/d ln V was on average 1.0 eV from the measured one and its dE/dP 7 meV per GPa, though a soft crystal's error per GPa can be many times that, and those tests say nothing of a magnet's slopes."}, "notes": ["The remaining notes are on the crystal's structure and ground state.", "r²SCAN binds monovalent Cu in oxides too weakly against divalent Cu and the metal, by about 0.1 eV for each Cu atom in our test against measurement. So it makes Cu₂O unstable against CuO and Cu, though the real one is stable.", "r²SCAN+U can choose the wrong magnetic order, or give one to a crystal that really has none."], "caution": "The crystal's structure or ground state is in some doubt; see the notes after the results.", "structure": {"cell": {"a": 7.16}, "sites": [["Cu", "6b", 0, 0.5, 0.5], ["Mg", "2a", 0, 0, 0], ["Mn", "8c", 0.25, 0.25, 0.25], ["O", "24g", 0, 0.1787, 0.2989]], "relaxed_in": "r²SCAN+U (U = 1.7 eV on Mn)", "starting_structure": "a calculated one from the Alexandria database"}, "values": {"gap_slope_with_pressure_meV_per_GPa": 12.5, "gap_slope_with_log_volume_eV": -2.81, "least_direct_gap_slope_with_log_volume_eV": -4.63, "log_moment_slope_with_log_volume": 0.88, "hydrostatic_bulk_modulus_GPa": 225}, "ground_state": {"method": "r²SCAN+U", "program": "dft", "energy_above_hull_meV_per_atom": 66, "band_gap_eV": 0.13, "magnetic_order": "ferrimagnetic"}, "notes_on_the_results": {"notes": ["With 1% less and more volume (steps of 0.01 in ln V), and the shape and atoms relaxed, in the same magnetic order, the pressure changes by +2.31 and −2.19 GPa, which is a bulk modulus of 225 GPa.", "The r²SCAN+U gap changes by +28 meV when squeezed and by −28 meV when stretched, so dE/d ln V is −2.81 eV and dE/dP is 12.5 meV per GPa.", "The least direct gap changes by +48 meV when squeezed and by −45 meV when stretched, so its dE/d ln V is −4.63 eV and its dE/dP is 20.6 meV per GPa.", "The integral of the spin density's size, which is 0.76 μB per atom, changes by −0.86% when squeezed and by +0.90% when stretched, so d ln m/d ln V is 0.88. The net moment changes by 0.000 and +0.001 μB per formula unit.", "The remaining notes are on the crystal's structure and ground state.", "The crystal has moments on Cu, which has no U, and in our tests on such compounds so narrow a gap in r²SCAN+U was typically a seventh of HSE06's."]}, "run_times": {"this_property": ["r²SCAN+U relaxation in a fixed cell, 3 runs (20 atoms, 6×6×6 k-mesh, spin-polarised): from 10 s (1 step) to 22 s (3 steps) on 16 vCPUs (Intel Xeon), summing to 48 s.", "r²SCAN+U single point with band energies, 3 runs (20 atoms, 6×6×6 k-mesh, bands at 60 k-points, spin-polarised): 7 to 8 s each on 16 vCPUs (AMD EPYC), summing to 22 s.", "Together these used 19 vCPU-minutes."]}}